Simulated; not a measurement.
{"formula": "La2AgSbS5", "space_group": "Cmc2_1", "property": "band gap", "method": {"name": "HSE06, without phonons or spin–orbit coupling, but for the values that name the coupling", "program": "dft", "known_error": "In our tests on 80 compounds of Cu or Ag, HSE06 missed the measured gap by 0.35 eV on average, and was usually too narrow."}, "notes": ["HSE06's band edges were sought on its k-mesh, at points where the ground state's bands lie at or near their edges, and where its own levels pointed to a narrower gap. So a place that symmetry doesn't fix is usually taken from those bands, and is only rough.", "The change that spin–orbit coupling makes to the gap is from HSE06 made self-consistent with it.", "Coordinates of k are in the reciprocal axes of the conventional cell."], "values": {"band_gap_eV": 0.86, "gap_type": "indirect", "valence_top_at": "near k = (0.36, 1, 0)", "conduction_bottom_at": "near k = (0.44, 0, 0)", "least_direct_gap_eV": 1.03, "least_direct_gap_at": "near k = (0.52, 0, 0)", "band_gap_with_spin_orbit_eV": 0.81, "least_direct_gap_with_spin_orbit_eV": 1.01}, "structure": {"cell": {"a": 4.101, "b": 17.599, "c": 11.69}, "sites": [["Ag", "4a", 0, 0.2243, 0], ["La", "4a", 0, 0.1148, 0.3344], ["La", "4a", 0, 0.1342, 0.7137], ["Sb", "4a", 0, 0.4143, 0.5187], ["S", "4a", 0, 0.021, 0.1103], ["S", "4a", 0, 0.289, 0.36], ["S", "4a", 0, 0.3111, 0.693], ["S", "4a", 0, 0.3646, 0.031], ["S", "4a", 0, 0.4837, 0.3191]], "relaxed_in": "r²SCAN", "starting_structure": "a calculated one from the Alexandria database"}, "ground_state": {"method": "r²SCAN", "program": "dft", "energy_above_hull_meV_per_atom": 95, "band_gap_eV": 0.6, "band_gap_with_spin_orbit_eV": 0.55, "magnetic_order": "none"}, "run_times": {"this_property": ["HSE06 single point with band energies (18 atoms, 60 k-points, bands at 7 k-points): 47 s on 32 vCPUs (Intel Xeon).", "HSE06 single point with band energies (18 atoms, 10 k-points, bands at 3 k-points): 14 s on 16 vCPUs (AMD EPYC).", "HSE06 single point (18 atoms, 60 k-points): 26 s on 32 vCPUs (AMD EPYC).", "HSE06+SOC single point with band energies (18 atoms, 10 k-points, bands at 3 k-points): 71 s on 32 vCPUs (AMD EPYC).", "Together these used 81 vCPU-minutes."]}}